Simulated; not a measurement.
{"formula": "Cs2LiUCl6", "space_group": "Fm-3m", "property": "magnetic ground state among collinear orders", "method": {"name": "r²SCAN+U (U = 1 eV on uranium)", "program": "dft", "known_error": "On oxides and halides of Ce and uranium we have tested it on only two measured magnets, which are too few to give its error."}, "notes": ["The moments are spins alone, and a site's is that within a sphere whose radius is about 0.4 of its atom's shortest bond.", "The values with spin–orbit coupling rest on a further run, with no atom moved and the spins started along c. All the others leave it out. A small change in an actinide's spin doesn't show that the coupling matters little.", "The moments on uranium are the spins alone, without the orbital moment, which opposes the spin and is usually as large or larger. The real moments on uranium, and their order, may be quite different, or they may vanish.", "In our tests on UO₂, CeO₂ and CeF₃, the gap in r²SCAN+U was about 1 to 3 eV too narrow (against the measured gaps in Chen and Kaltsoyannis, J. Phys. Chem. C 126, 11426, 2022; Lukens et al., Chemical Science, 2023; and Itoh et al., Journal of Luminescence, 2009).", "With spin–orbit coupling a gap in r²SCAN+U is usually too narrow, so it needn't be nearer the real one than the gap without."], "caution": "Some of these results are doubtful; see the notes after them.", "structure": {"cell": {"a": 10.696}, "sites": [["Cs", "8c", 0.25, 0.25, 0.25], ["Li", "4a", 0, 0, 0], ["U", "4b", 0.5, 0.5, 0.5], ["Cl", "24e", 0.2426, 0, 0]], "relaxed_in": "r²SCAN+U (U = 1 eV on uranium)", "starting_structure": "a calculated one from the Alexandria database"}, "values": {"magnetic_order": "ferromagnetic", "kind_of_order_is_decided_in_this_method": false, "net_moment_μB_per_formula_unit": 3.0, "magnetisation_T": 0.11, "site_moments_μB": {"U": 2.71}, "with_spin_orbit": {"sizes_of_spin_moments_μB": {"U": 2.6}, "net_spin_moment_μB_per_formula_unit": 2.9}, "without_it_on_the_same_k_points": {"sizes_of_spin_moments_μB": {"U": 2.71}, "net_spin_moment_μB_per_formula_unit": 3.0}, "list_of_orders": [{"order": "parallel spins", "energy_meV_per_magnetic_atom": 0}, {"order": "spins opposed in half of the U–U pairs at 7.56 Å", "energy_meV_per_magnetic_atom": 0.0}, {"order": "spins opposed in 2/3 of the U–U pairs at 7.56 Å", "energy_meV_per_magnetic_atom": 0.1}, {"order": "no moments", "energy_meV_per_magnetic_atom": 2777}]}, "ground_state": {"method": "r²SCAN+U", "program": "dft", "energy_above_hull_meV_per_atom": 0}, "notes_on_the_results": {"notes": ["By their coarse meshes of k-points, the list's energies can be several meV off.", "The magnetic order is undecided, since the lowest states are too close to rank with confidence. One of them has opposed spins and no net moment, and the values are for another. The spins lie 7.6 Å or more apart and hardly couple, so they would be paramagnetic at all but the lowest temperatures.", "This is the lowest state found from four collinear starts. The list's distances and energies, per U, are from rougher runs with fewer k-points, on the structure relaxed from parallel spins. With the full k-points, and relaxed only where that promised a gain, the best other state lies 0.1 meV per U higher. The gap depends on the order: in r²SCAN+U and on the same k-points, another state, with opposed spins and no net moment, has a gap that is 0.12 eV wider. In the list, the state at +2777 is a metal.", "The electrons with a U may settle in several states, and this is the lowest that a search found in this cell."]}}